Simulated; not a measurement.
{"formula": "NiTiO3", "space_group": "R-3", "property": "relaxed structure and ground state", "method": {"name": "r²SCAN+D3", "program": "dft", "in_general": "The crystal is relaxed with density functional theory in a plane-wave PAW code, using r²SCAN+D3, with spin. That is r²SCAN, a meta-GGA functional, with the D3(BJ) correction for dispersion forces. DFT starts from a learned potential's guess (PET-MAD or PET-OMat) where that lies near the starting structure, and from the starting structure too where the guess goes far. A few collinear magnetic orders are tried wherever a moment survives, and the relaxation keeps the starting symmetry unless such an order lowers it. All this is at 0 K, for perfectly ordered crystals, without zero-point energy, spin–orbit coupling or a Hubbard U. D3 adds an attraction between pairs of atoms, whose strength goes by their elements and their numbers of neighbours. It is used with Becke–Johnson damping and without its three-body term. D4 has one, but its pair terms differ too, since they depend on charges and have other fitted numbers. In the binding between layers, chains or molecules, that difference outweighed the triples in about half of 38 crystals that we compared. For some elements the pairs' strength can change abruptly with the number of neighbours, which put steps of up to 75 meV per atom in the energies of their measured crystals as we scaled the cells. Such steps turned up with Cr, Mn, Fe, Co, Ni, Ge, Mo, Tc, Ru, Pd, In, Sn, W, Re, Tl and Pb, though seldom with some of them."}, "notes": ["The dispersion term of r²SCAN+D3 can change abruptly with an atom's number of neighbours. As we scaled measured crystals' cells, this put steps of up to 15 meV per atom in the energies of some with Ni. We didn't check this crystal or its elements' references for such a step. One could make its cell and energy wrong."], "structure": {"cell": {"a": 5.013, "c": 13.674}, "sites": [["Ni", "6c", 0, 0, 0.1504], ["Ti", "6c", 0, 0, 0.3565], ["O", "18f", 0.0137, 0.6994, 0.2527]], "relaxed_in": "r²SCAN+D3", "starting_structure": "a measured one from the Crystallography Open Database", "before_relaxation": {"space_group": "R-3", "cell": {"a": 5.032, "c": 13.792}, "sites": [["Ni", "6c", 0, 0, 0.1494], ["Ti", "6c", 0, 0, 0.3555], ["O", "18f", 0.0178, 0.7027, 0.2545]]}}, "values": {"volume_Å3_per_atom": 9.92, "density_g_per_cm3": 5.17, "formation_energy_eV_per_atom": -2.491, "band_gap_eV": 2.36, "least_direct_gap_eV": 2.42, "magnetic_order": "antiferromagnetic", "net_spin_moment_μB_per_formula_unit": 0.0, "largest_atomic_spin_moment_μB": 1.62}, "measured": ["Measured at an unlisted temperature: a = 5.032 Å and c = 13.792 Å (Liferovich and Mitchell, Physics and Chemistry of Minerals, 2005; COD 9007389). The relaxed volume is 1.6% smaller. In the measured cell, the relaxed fractional coordinates put every atom within 0.04 Å of its measured place."], "notes_on_the_results": {"notes": ["Relaxed NiTiO₃: space group R-3, 10 atoms in the primitive cell, 9.92 Å³ per atom, 5.17 g/cm³", "Neighbours: Ni has 6 O (3 at 2.03 and 3 at 2.08 Å) [NiO₆ octahedron, angles 80 to 100°]. Ti has 6 O (3 at 1.86 and 3 at 2.10 Å) [TiO₆ octahedron, uneven bonds, angles 79 to 104°]. O has 2 Ti at 1.86 and 2.10 Å and 2 Ni at 2.03 and 2.08 Å. The shortest Ni–Ti distance is 2.82 Å, Ni–Ni 2.93 Å and Ti–Ti 2.96 Å.", "Formation energy: −2.491 eV per atom, from ferromagnetic fcc Ni (space group Fm-3m), ω-Ti (space group P6/mmm; r²SCAN+D3 puts this form 22 meV per atom lower than hcp Ti) and O₂ molecules.", "Magnetism: antiferromagnetic, with no net moment. Spins are parallel out to 2.93 Å, and opposed in all of the Ni–Ni pairs at 4.11 Å and in none at 5.01 Å. The spins form alternating (001) layers, 4.6 Å apart. The moments within atomic spheres, whose radii are about 0.4 of each atom's shortest bond and so grow with it, are Ni ±1.62, Ti ±0.04, O ±0.07 μB.", "This is the lowest state found from nine collinear starts. On the structure relaxed from parallel spins, rougher runs with fewer k-points give the states these energies in meV per Ni, by the share of Ni–Ni pairs that are opposed: this order (none at 2.93 Å and all at 4.11 Å), −5.0; all at 2.93 Å and all at 4.11 Å, −2.5; all at 2.93 Å and none at 4.11 Å, −2.3; 2/3 at 2.93 Å and none at 4.11 Å, −2.2; parallel, 0. With the full k-points, and relaxed only where that promised a gain, this state lies 5.0 meV per Ni below parallel spins. This order promised next to none, so its structure is the one to which the parallel start relaxed. The list leaves out further states, from −1.8 up.", "Band gap (r²SCAN+D3): 2.36 eV, indirect. The least direct gap is 2.42 eV. That is in the zone of the magnetic cell, which is twice as large as the crystal's primitive cell and folds its bands."]}, "run_times": {"this_calculation": ["r²SCAN+D3 single point, 10 runs: from 11 s to 48 s (both of those: 20 atoms, 32 k-points, spin-polarised, light settings) on 4 vCPUs (Intel Xeon), summing to 4.5 min.", "r²SCAN+D3 single point, 3 runs (spin-polarised): from 9 s (10 atoms, 432 k-points) to 30 s (20 atoms, 256 k-points) on 16 vCPUs (Intel Xeon), summing to 49 s.", "r²SCAN+D3 relaxation (10 atoms, 98 k-points, spin-polarised, 8 steps): 18 s on 16 vCPUs (Intel Xeon).", "r²SCAN+D3 single point with band energies, 3 runs (20 atoms, 256 k-points, spin-polarised): from 12 s (bands at 15 k-points) to 36 s (bands at 40 k-points) on 16 vCPUs (Intel Xeon), summing to 83 s.", "s-dftd3, D3 dispersion energies at several volumes (10 atoms): 1 s on 4 vCPUs (AMD EPYC).", "Together these used 58 vCPU-minutes."]}}